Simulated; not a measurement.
{"formula": "Sr2ZnS3", "space_group": "Pnma", "property": "point defect", "of": {"defect": "Zn on Sr's site", "site": ["Sr", "4c", 0.2424, 0.25, 0.9579]}, "method": {"name": "r²SCAN supercell at one k-point, searched from several starting structures in PBEsol, corrected for its size, and set against HSE06's band edges", "program": "VASP 6.6.1, with our DFT code for the band edges and the permittivity, and pydefect 0.10.1 for the correction"}, "notes": ["The remaining notes are on the crystal's structure and ground state.", "The gap in r²SCAN is typically 20 to 30% too narrow, by our tests."], "caution": "Some of these results are doubtful; see the notes after them.", "structure": {"cell": {"a": 8.481, "b": 4.072, "c": 16.438}, "sites": [["Sr", "4c", 0.0804, 0.25, 0.2149], ["Sr", "4c", 0.2424, 0.25, 0.9579], ["Zn", "4c", 0.128, 0.25, 0.6338], ["S", "4c", 0.0061, 0.25, 0.4006], ["S", "4c", 0.1812, 0.25, 0.7737], ["S", "4c", 0.3737, 0.25, 0.5719]], "relaxed_in": "r²SCAN", "starting_structure": "a calculated one from the Materials Project"}, "values": {"host_band_gap_eV": 3.38, "stable_charges": [2, 0, -1, -2], "further_charges_may_be_stable": true, "transition_levels": [{"charges": "+2/0", "above_valence_band_eV": 0.42, "below_conduction_band_eV": 2.96}, {"charges": "0/-1", "above_valence_band_eV": 2.79, "below_conduction_band_eV": 0.59}, {"charges": "-1/-2", "above_valence_band_eV": 3.24, "below_conduction_band_eV": 0.14}], "formation_energy_with_fermi_level_at_valence_band_top_eV": {"+2": 0.52, "0": 1.35, "-1": 4.14, "-2": 7.38}, "formation_energy_with_fermi_level_in_mid_gap_eV": 1.35, "growth_for_these_energies": {"favours_the_defect": "most", "chemical_potentials_from_elements_at_0_K_eV": {"Zn": -1.96, "Sr": -4.93}, "in_equilibrium_with": ["the phases into which the crystal would decompose, in its place", "solid SrS from the Materials Project", "solid ZnS from the Materials Project"]}, "unpaired_electrons": {"+2": 0, "0": 0, "-1": 1, "-2": 0}, "capture_of_a_carrier": {"charge_before": -1, "captures": "hole", "zero_phonon_line_eV": 2.79, "relaxation_energy_eV": 0.56, "mean_phonon_energy_meV": 33, "huang_rhys_factor": null, "classical_barrier_to_nonradiative_capture_eV": 2.23, "emission_peak_if_radiative_eV": 2.23, "emission_width_at_300_K_eV": 0.43}}, "ground_state": {"method": "r²SCAN", "program": "our DFT code", "energy_above_hull_meV_per_atom": 36, "magnetic_order": "none"}, "notes_on_the_results": {"notes": ["Charges from +2 to −2 were calculated, in a supercell of 96 atoms whose images lie 11.8 Å apart. There, at one mean-value k-point, away from Γ, VASP relaxed 20 defect structures with PBEsol, and then, with r²SCAN, the best at each charge that the defect held. A relaxation stops, often at its first step in the second functional, once it is predicted to gain under 4 meV more in the first or 8 meV in the second, and that gain is counted. One that runs out of steps may have up to 50 meV left. The size correction (after Kumagai and Oba) uses a static permittivity of 11.5 to 12.2 by axis. Of two sites it is on the one that is lowest at a charge of 0, by 0.31 eV in PBEsol. Its other charges were started only there, and on another site its levels may differ.", "Aligned by the mean electrostatic potential, HSE06's valence-band top lies 0.43 eV below r²SCAN's, and its conduction-band bottom 0.16 eV above r²SCAN's, whose gap is 2.79 eV with the supercell's settings. Unless it is said below, a deep level stays put while those edges move, so its depth changes by that edge's shift.", "The level (+2/0) takes more than one electron at once, but there the charge +1 lies 0.01 eV higher with its hole self-trapped (and its self-interaction taken out), so near that a negative U isn't shown.", "At a charge of 0, it has 3 S at 2.26 to 2.36 Å, where Sr had 7 S at 2.94 to 3.23 Å (of which 4 S are now 3.57 to 4.30 Å away), and lies 1.2 Å off the site. At a charge of −1, with one unpaired electron and 57% of the atoms' spin on one Zn, it has 3 S at 2.45 to 2.52 Å, where Sr had 7 S at 2.94 to 3.23 Å (of which 4 S are now 3.52 to 3.93 Å away), and lies 0.9 Å off the site. At a charge of +2, it has 4 S at 2.34 to 2.44 Å, where Sr had 7 S at 2.94 to 3.23 Å (of which 3 S are now 3.55 to 3.83 Å away), and lies 1.0 Å off the site, and one S atom has moved 1.8 Å towards the defect's site, and two S have formed a bond of 2.10 Å. At a charge of −2, it has 7 S at 3.10 to 3.52 Å and 3 Zn at 3.60 to 3.76 Å, where Sr had 7 S at 2.94 to 3.23 Å and 3 Zn at 3.60 to 3.70 Å.", "These energies put the crystal 36 meV per atom above its competing phases of other formulas, so it is taken as level with them, which narrows the chemical potentials' range or fixes them.", "At a charge of −1 the defect can capture a hole from the valence-band top, which frees 2.79 eV. The atoms then move, by 10.8 amu^½ Å in mass-weighted distance, and give 0.56 eV to phonons, so the emission peaks at 2.23 eV. Of that relaxation, 0.16 eV is the correction for the cell's size, mostly for the ions' polarisation beyond it. The motion and its forces are only those within the cell. By the forces that set off that motion, the phonons' mean energy is 33 meV, and so the Huang–Rhys factor is 17. That makes the band 0.32 eV wide at half its height in the cold, and 0.43 eV at 300 K. The two states' parabolas cross 2.2 eV up, which is the classical barrier to capture without light. Any error in HSE06's gap passes into these energies. Stiff modes rule the phonons' mean energy, and far softer ones the atoms' motion, so that Huang–Rhys factor can't be trusted. In our tests in GaN, this method's emission peaks were 0.15 to 0.9 eV too low.", "That near the conduction-band bottom, and at so high a charge, (−1/−2) may not lie in the gap at all, given the error of the correction for the cell's size.", "With the Fermi level at the valence-band top, the formation energy is 0.94 eV at a charge of +1. By these runs that charge is never stable.", "The level (+2/0) lies inside r²SCAN's own valence band, and would leave the gap if it moved with that edge to HSE06's. The level (−1/−2) lies inside r²SCAN's own conduction band, and would leave the gap if it moved with that edge to HSE06's. An electron that might trap itself beside it wasn't sought. This Zn has no valence electron left to give once the defect's charge is 0, so at +2 the further holes are on the host's atoms. Only the nearest neighbours are listed, so longer bonds may be left out. HSE06 often makes so wide a gap too narrow, by a few tenths of an eV or, in the widest, by over 2 eV, so levels may lie further from one edge or both than is given, and one just inside the true gap may be missed. The edges' error also passes into the formation energies of charged states, and of those with a shallow or localised carrier."], "on_the_method": {"known_error": "This sort of defect wasn't checked systematically, but donors' levels deeper than 0.1 eV were 0.4 eV from measured ones on average, and anion vacancies' 0.6 eV; formation energies were 0.5 eV off for Schottky and Frenkel pairs, nearly all in halides, and a like calculation of neutral oxygen vacancies was 0.8 eV off."}}, "run_times": {"this_property": ["Our DFT code, r²SCAN single point (24 atoms, 16 k-points): 11 s on 4 vCPUs (AMD EPYC 9R45).", "Our DFT code, HSE06 single point (24 atoms, 24 k-points): 1.8 min on 32 vCPUs (AMD EPYC).", "Our DFT code, r²SCAN single point with band energies (24 atoms, 32 k-points, bands at 4 k-points): 33 s on 4 vCPUs (AMD EPYC).", "Our DFT code, r²SCAN DFPT Γ-point phonons, permittivity and Born charges with their ground state (24 atoms, 30 k-points, further k-points of its own for the field's response): 2.3 min on 16 vCPUs (AMD EPYC).", "pydefect, finite-size charge corrections, 26 runs: 2 to 4 s each on 4 vCPUs (Intel Xeon), summing to 68 s.", "Its runs, timed or not, include those on the perfect crystal, and any on an element, but not those behind its hull of competing phases."]}}